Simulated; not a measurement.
{"material": "amorphous SiO₂/largely crystalline HfO₂ with an oxide layer of 50% Al and 50% B", "family": "dipole layers between amorphous silica and largely crystalline hafnia", "design": {"dopant": "Al", "codopant": "B", "share": 50}, "added_cations_1e14_per_cm2": {"Al": 3.63, "B": 3.63}, "method": "Learned potentials made this structure. NEP89 quenched the two films, and PET-MAD relaxed them, and then, with every mass set to 25 u, melted the middle of the stack at 5000 K, held it at 3200 K for 4.5 ps, cooled it to 1400 K in 9 ps and then to 100 K, and relaxed it. r²SCAN at 500 eV (PAW, Γ point, dipole correction) then relaxed it for up to 12 steps, towards 0.12 eV/Å. Atoms tagged 0 stayed where the potentials put them, and those tagged 2 moved as one body. The undoped stacks' and crystalline oxides' values were calculated beforehand in the DFT code, with the same PAW files. A threshold shift is the vacuum step of a blank, which is the same stack with a layer of HfO₂, less this stack's.", "check_against_measurements": "This method missed its check: for six elements, differences between mean shifts were 0.32 V off, where 0.25 was allowed and predicting no change gives 0.44. That supports a large change's direction, and not its size. The other quantities are unchecked. Measured with Al alone, in other stacks: +40 mV for each 10¹⁴/cm² (Suarez-Segovia et al., IEEE Electron Device Letters), and +0.12 V for 0.56 nm of its oxide (Zheng et al., IEEE Transactions on Electron Devices, 2022). No measured shift was compared for B.", "limits": "There is no silicon channel, gate metal or fixed charge, and the layer was put at the interface by hand. The potentials have no explicit long-range electrostatics. PET-MAD's energies favour large dipoles more than r²SCAN's do, so it probably exaggerates differences between layers. The slab's free faces can set its gap. The melt's height is fixed by an assumed volume for each oxide, which the added thickness mostly repeats.", "note": "This is one small glass. Its step scatters from glass to glass by 0.6 to 1.2 V, depending on the layer, so only the mean of many is a prediction. A state's shares are as the DFT code divides it among the atoms, and another division would give other shares.", "zero_of_the_shifts": "The blank only adds HfO₂ to HfO₂, which should shift nothing, yet its vacuum step lies 0.26 ± 0.05 V from that of the stack with no layer, for an unknown cause. So the zero of these shifts is unsure by about that much, and those from the blank were mostly more negative than the measured ones.", "threshold_shift_of_all_cells_V": {"mean": 0.003, "standard_error": 0.094, "cells": 128, "mean_from_the_stack_with_no_layer": 0.268}, "r2SCAN": {"vacuum_step_hafnia_less_silica_eV": -1.521, "slab_gap_eV": 4.163, "highest_filled_state_shares": {"Si": 0.01, "O": 0.96, "Hf": 0.02, "Al": 0.02, "B": 0.0}, "lowest_empty_state_shares": {"Si": 0.0, "O": 0.4, "Hf": 0.6, "Al": 0.0, "B": 0.0}, "threshold_shift_V": 0.56, "largest_force_left_eV_per_angstrom": 0.077, "dopants": {"Al": {"effective_coordination_number": 3.66, "oxygen_bond_angstrom": 1.739, "share_of_its_oxygens_on_Si": 0.36, "share_of_its_oxygens_on_Hf": 0.71}, "B": {"effective_coordination_number": 3.21, "oxygen_bond_angstrom": 1.395, "share_of_its_oxygens_on_Si": 0.38, "share_of_its_oxygens_on_Hf": 0.69}}, "Si_O_Si_bridges": 42, "oxygens_on_one_Si": 12, "O_O_bonds": 0}, "structure_from_the_learned_potentials": {"cell_angstrom": [10.5, 10.5, 28.0], "elements": "Si O Si O O Si Si O Si O O O O Si O Si O O O O Si O Si O O Si Si Si O O O O Si O O Si O O O Si O O O Si O Si O O O O O O O Si Si O O O O O O O Si Si Si O Si O O Si O O Hf Hf Hf Hf Hf O O O Hf Hf O Hf Hf O O O O O O Hf O O O O O O Hf Hf O Hf O O O O O O Hf O O O Hf O Hf O Hf Hf O O O O O Hf O Hf O O O O O Hf Hf O Hf Hf O O O O O O O O O O O O O O Al B O B O Al O O B Al B O Al O", "tags": "11110010100100000000010111100001010100101010001010110011000111111111001122212222211122112112121211111212111212122212112122121212122112212111212211111111111111111111", "positions_angstrom": [[6.966, 4.75, 8.813], [6.652, 2.384, 10.993], [0.364, 1.196, 11.42], [9.368, 1.829, 11.653], [0.617, 8.298, 5.506], [5.634, 7.336, 8.187], [5.213, 3.007, 10.524], [6.863, 6.361, 8.636], [10.455, 8.804, 11.533], [8.092, 10.269, 7.583], [0.619, 5.64, 5.642], [4.929, 8.099, 9.43], [3.835, 1.949, 5.016], [0.667, 4.243, 6.472], [4.625, 6.351, 7.361], [8.202, 0.136, 5.988], [4.425, 3.103, 7.258], [7.179, 9.641, 5.176], [0.771, 4.534, 8.07], [8.822, 2.155, 8.217], [4.677, 1.736, 8.096], [5.596, 4.205, 9.48], [8.435, 2.931, 6.85], [2.72, 9.66, 9.449], [5.544, 10.073, 13.949], [1.97, 6.613, 11.601], [5.297, 8.978, 12.756], [1.352, 7.004, 6.102], [7.817, 1.752, 5.865], [5.42, 7.312, 5.015], [9.778, 3.491, 6.15], [7.784, 6.848, 11.024], [3.579, 0.453, 5.659], [5.942, 1.736, 14.726], [2.006, 3.444, 6.039], [3.788, 8.815, 10.326], [9.753, 10.49, 5.508], [1.272, 7.04, 7.736], [3.096, 7.681, 11.2], [5.799, 8.831, 5.581], [4.435, 9.684, 11.567], [2.869, 7.014, 5.554], [6.628, 8.524, 12.068], [7.788, 0.97, 8.631], [6.238, 1.427, 8.42], [0.658, 9.84, 6.004], [8.124, 4.477, 9.905], [2.009, 0.063, 5.449], [9.934, 6.222, 9.681], [0.725, 9.852, 7.613], [7.942, 0.398, 10.142], [4.766, 7.768, 13.726], [3.978, 0.544, 7.237], [3.627, 3.347, 5.862], [8.837, 5.656, 10.748], [0.734, 0.916, 9.841], [5.976, 8.555, 7.174], [4.214, 4.76, 5.263], [7.401, 4.099, 7.373], [0.247, 8.865, 9.937], [0.655, 7.461, 12.067], [4.212, 2.023, 9.647], [8.447, 4.832, 13.671], [0.833, 5.93, 8.914], [7.814, 1.374, 11.465], [4.511, 3.46, 11.895], [1.135, 9.98, 9.167], [9.22, 5.146, 12.23], [4.566, 9.791, 5.098], [4.319, 6.324, 5.758], [1.466, 2.123, 12.122], [1.814, 5.769, 10.206], [6.876, 4.432, 21.454], [9.463, 2.678, 22.552], [4.213, 9.681, 22.545], [2.571, 4.383, 17.794], [9.466, 9.678, 22.55], [8.316, 0.932, 22.978], [5.467, 6.179, 20.969], [2.745, 6.18, 21.165], [1.629, 4.432, 21.456], [5.24, 6.303, 18.803], [4.237, 4.345, 19.214], [0.319, 0.436, 16.44], [9.462, 6.177, 22.552], [5.507, 4.434, 22.928], [9.15, 9.976, 15.796], [4.607, 0.968, 18.45], [0.257, 7.933, 22.918], [4.332, 8.406, 17.888], [7.217, 3.134, 17.706], [1.63, 7.932, 21.448], [7.008, 1.1, 19.359], [8.315, 4.432, 22.98], [1.516, 8.093, 19.357], [0.256, 4.427, 22.926], [0.652, 9.012, 17.154], [2.395, 0.395, 16.388], [2.276, 7.752, 17.42], [4.143, 1.218, 16.219], [7.899, 9.844, 17.806], [6.878, 7.926, 21.45], [7.262, 0.806, 12.888], [2.742, 2.683, 21.168], [10.322, 0.616, 18.58], [4.15, 3.029, 17.08], [9.532, 4.018, 14.511], [0.218, 2.674, 20.97], [5.403, 2.806, 18.776], [7.997, 6.177, 21.158], [6.405, 7.938, 19.35], [5.464, 2.689, 20.969], [6.88, 0.931, 21.45], [2.742, 9.682, 21.157], [5.913, 9.83, 18.612], [5.506, 0.933, 22.917], [8.782, 1.991, 18.601], [5.175, 8.224, 15.937], [8.316, 7.924, 22.978], [3.503, 2.162, 14.393], [7.992, 2.683, 21.164], [3.066, 7.935, 22.975], [9.03, 3.955, 19.028], [4.213, 2.683, 22.555], [9.26, 7.468, 19.008], [1.627, 0.931, 21.451], [7.417, 8.297, 16.049], [3.066, 0.93, 22.976], [3.43, 6.156, 17.884], [0.215, 9.682, 20.964], [5.507, 7.932, 22.921], [10.276, 9.086, 18.98], [5.189, 3.508, 13.75], [3.066, 4.434, 22.985], [4.215, 6.182, 22.554], [10.183, 5.72, 18.837], [5.465, 9.677, 20.962], [5.474, 10.111, 16.534], [1.413, 3.705, 16.362], [6.738, 4.805, 19.2], [0.222, 6.176, 20.971], [4.47, 5.062, 14.616], [0.256, 0.926, 22.924], [7.989, 9.678, 21.168], [9.615, 2.156, 16.797], [5.921, 6.483, 16.809], [3.196, 7.53, 15.574], [0.599, 1.67, 14.783], [1.332, 4.442, 19.341], [8.378, 5.433, 17.415], [3.567, 6.452, 14.135], [7.802, 8.021, 11.671], [8.904, 8.764, 11.921], [8.169, 9.4, 16.513], [2.476, 5.887, 12.926], [10.458, 3.168, 15.608], [0.489, 10.215, 12.154], [0.962, 6.184, 17.402], [7.796, 4.398, 18.261], [7.621, 6.48, 16.188], [6.306, 0.746, 13.866], [7.061, 4.021, 13.397], [1.935, 2.015, 13.746], [8.023, 6.126, 14.559]]}, "structure_after_r2SCAN": {"cell_angstrom": [10.5, 10.5, 28.0], "elements": "Si O Si O O Si Si O Si O O O O Si O Si O O O O Si O Si O O Si Si Si O O O O Si O O Si O O O Si O O O Si O Si O O O O O O O Si Si O O O O O O O Si Si Si O Si O O Si O O Hf Hf Hf Hf Hf O O O Hf Hf O Hf Hf O O O O O O Hf O O O O O O Hf Hf O Hf O O O O O O Hf O O O Hf O Hf O Hf Hf O O O O O Hf O Hf O O O O O Hf Hf O Hf Hf O O O O O O O O O O O O O O Al B O B O Al O O B Al B O Al O", "tags": "11110010100100000000010111100001010100101010001010110011000111111111001122212222211122112112121211111212111212122212112122121212122112212111212211111111111111111111", "positions_angstrom": [[6.982, 4.755, 8.801], [6.678, 2.349, 11.019], [0.456, 1.24, 11.342], [9.472, 1.892, 11.586], [0.617, 8.298, 5.506], [5.634, 7.336, 8.187], [5.255, 2.998, 10.512], [6.863, 6.361, 8.636], [10.568, 8.83, 11.555], [8.092, 10.269, 7.583], [0.619, 5.64, 5.642], [4.931, 8.102, 9.416], [3.835, 1.949, 5.016], [0.667, 4.243, 6.472], [4.625, 6.351, 7.361], [8.202, 0.136, 5.988], [4.425, 3.103, 7.258], [7.179, 9.641, 5.176], [0.771, 4.534, 8.07], [8.822, 2.155, 8.217], [4.677, 1.736, 8.096], [5.63, 4.19, 9.47], [8.435, 2.931, 6.85], [2.766, 9.714, 9.38], [5.745, 9.99, 13.824], [2.02, 6.629, 11.585], [5.467, 8.986, 12.532], [1.352, 7.004, 6.102], [7.817, 1.752, 5.865], [5.42, 7.312, 5.015], [9.778, 3.491, 6.15], [7.854, 6.826, 11.071], [3.579, 0.453, 5.659], [6.146, 1.688, 14.617], [2.006, 3.444, 6.039], [3.796, 8.857, 10.274], [9.753, 10.49, 5.508], [1.272, 7.04, 7.736], [3.085, 7.734, 11.133], [5.799, 8.831, 5.581], [4.452, 9.731, 11.507], [2.869, 7.014, 5.554], [6.744, 8.756, 11.652], [7.788, 0.97, 8.631], [6.238, 1.427, 8.42], [0.658, 9.84, 6.004], [8.151, 4.479, 9.873], [2.009, 0.063, 5.449], [9.921, 6.278, 9.578], [0.725, 9.852, 7.613], [8.014, 0.41, 10.124], [5.118, 7.668, 13.422], [3.978, 0.544, 7.237], [3.627, 3.347, 5.862], [8.9, 5.66, 10.671], [0.74, 0.92, 9.764], [5.976, 8.555, 7.174], [4.214, 4.76, 5.263], [7.401, 4.099, 7.373], [0.357, 8.846, 9.958], [0.745, 7.49, 12.13], [4.233, 2.022, 9.656], [8.668, 4.83, 13.503], [0.843, 5.938, 8.895], [7.927, 1.401, 11.424], [4.592, 3.524, 11.876], [1.168, 9.981, 9.142], [9.437, 5.084, 12.065], [4.566, 9.791, 5.098], [4.319, 6.324, 5.758], [1.63, 2.171, 11.914], [1.793, 5.778, 10.207], [7.235, 4.508, 21.104], [9.822, 2.755, 22.203], [4.572, 9.757, 22.196], [2.944, 4.504, 17.44], [9.824, 9.755, 22.2], [8.675, 1.008, 22.628], [5.826, 6.256, 20.62], [3.104, 6.257, 20.816], [1.988, 4.508, 21.107], [5.569, 6.398, 18.464], [4.603, 4.446, 18.854], [0.634, 0.491, 16.174], [9.821, 6.254, 22.202], [5.866, 4.511, 22.579], [9.455, 10.109, 15.439], [4.977, 1.045, 18.178], [0.616, 8.01, 22.569], [4.698, 8.515, 17.574], [7.62, 3.213, 17.404], [1.988, 8.008, 21.099], [7.412, 1.156, 19.012], [8.674, 4.508, 22.631], [1.824, 8.198, 19.02], [0.615, 4.503, 22.577], [0.854, 9.047, 16.842], [2.727, 0.305, 16.179], [2.589, 7.916, 17.111], [4.455, 1.202, 16.048], [8.416, 9.811, 17.561], [7.237, 8.003, 21.101], [7.482, 0.756, 12.842], [3.101, 2.76, 20.819], [10.711, 0.72, 18.317], [4.506, 3.08, 16.765], [9.762, 4.065, 14.36], [0.577, 2.75, 20.621], [5.782, 2.916, 18.427], [8.356, 6.254, 20.809], [6.765, 8.011, 19.014], [5.822, 2.766, 20.62], [7.238, 1.008, 21.101], [3.101, 9.759, 20.808], [6.325, 9.896, 18.315], [5.864, 1.009, 22.568], [9.193, 2.113, 18.365], [5.527, 8.33, 15.633], [8.675, 8.001, 22.628], [3.767, 2.135, 14.201], [8.351, 2.76, 20.814], [3.425, 8.012, 22.626], [9.399, 4.09, 18.739], [4.572, 2.759, 22.206], [9.584, 7.504, 18.768], [1.986, 1.008, 21.102], [7.777, 8.38, 15.767], [3.425, 1.006, 22.627], [3.738, 6.308, 17.604], [0.574, 9.759, 20.615], [5.866, 8.008, 22.572], [10.506, 9.172, 18.662], [5.398, 3.519, 13.676], [3.424, 4.511, 22.636], [4.573, 6.258, 22.205], [10.568, 5.823, 18.482], [5.824, 9.754, 20.613], [5.926, 10.192, 16.304], [1.748, 3.771, 16.074], [7.086, 4.883, 18.863], [0.581, 6.253, 20.622], [4.666, 5.074, 14.516], [0.615, 1.003, 22.575], [8.348, 9.755, 20.819], [9.968, 2.225, 16.551], [6.242, 6.565, 16.484], [3.536, 7.676, 15.281], [0.931, 1.728, 14.542], [1.711, 4.533, 18.99], [8.729, 5.523, 17.092], [3.839, 6.478, 13.948], [7.909, 8.079, 11.549], [9.013, 8.768, 11.898], [8.566, 9.465, 16.212], [2.638, 5.894, 12.854], [10.787, 3.225, 15.358], [0.591, 10.273, 12.116], [1.323, 6.301, 17.036], [8.167, 4.491, 17.945], [7.944, 6.57, 15.9], [6.514, 0.692, 13.782], [7.277, 4.005, 13.299], [2.236, 2.082, 13.485], [8.273, 6.196, 14.27]]}, "run_times": ["melt and quench of 2 cells with the learned potential PET-MAD, 64 runs (164 atoms): 2,103 to 6,297 s each on 4 vCPUs (AMD EPYC, Intel Xeon).", "r²SCAN relaxation, 128 runs (164 atoms): 118 to 925 s each on 16 vCPUs (AMD EPYC, Intel Xeon).", "HSE06 single point, 4 runs (164 atoms): 369 to 558 s each on 16 vCPUs (AMD EPYC)."]}